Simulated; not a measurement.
{"formula": "Ba2Sr3Al5Sn", "space_group": "P-6m2", "property": "plasma frequency and Fermi velocity", "method": {"name": "r²SCAN", "program": "The DFT code and BoltzTraP2 26.3.1", "known_error": "In our tests on 28 metals, its plasma frequencies missed the measured ones by 13% in the median and were mostly too high, most of all in the magnets Fe and FeSn, at 1.7 and 2.6 times the measured."}, "notes": ["BoltzTraP2 interpolated the bands from 150 irreducible k-points. The sums over the Fermi surface are at 300 K, without spin–orbit coupling. The plasma frequency is Drude's, unscreened. All electrons are taken to have one mean free path λ, which isn't calculated. Correlations that make electrons heavier are left out."], "caution": "The crystal's structure or ground state is in some doubt; see the notes after the results.", "structure": {"cell": {"a": 5.935, "c": 10.969}, "sites": [["Ba", "2g", 0, 0, 0.3258], ["Sr", "1c", "1/3", "2/3", 0], ["Sr", "2i", "2/3", "1/3", 0.1959], ["Al", "2h", "1/3", "2/3", 0.3137], ["Al", "3k", 0.5078, 0.4922, 0.5], ["Sn", "1a", 0, 0, 0]], "relaxed_in": "r²SCAN", "starting_structure": "a calculated one from the Open Quantum Materials Database"}, "values": {"plasma_frequency_eV": 2.38, "rms_fermi_velocity_1e5_m_per_s": 4.13, "resistivity_times_mean_free_path_1e-16_ohm_m2": 39.9, "lowest_plasma_frequency_eV": 2.33, "highest_plasma_frequency_eV": 2.49, "resistivity_times_mean_free_path_along_best_axis_1e-16_ohm_m2": 35.7, "resistivity_times_mean_free_path_along_worst_axis_1e-16_ohm_m2": 42.3}, "ground_state": {"method": "r²SCAN", "program": "dft", "energy_above_hull_meV_per_atom": 35, "magnetic_order": "none"}, "notes_on_the_results": {"notes": ["The plasma frequency is 2.33 eV in the ab plane and 2.49 along c, with a root mean square of 2.38. On their own k-mesh, these sums have 0.39 states per eV and atom at the Fermi level.", "The resistivity times λ is 42.3 × 10⁻¹⁶ Ω m² in the ab plane and 35.7 along c, with a harmonic mean of 39.9.", "The remaining notes are on the crystal's structure and ground state.", "The crystal lies 35 meV per atom above another structure of this formula, one from OQMD in space group P-6m2 too but with its atoms arranged differently."]}, "run_times": {"this_property": ["r²SCAN single point with band energies (11 atoms, 196 k-points, bands at 30 k-points): 18 s on 4 vCPUs (AMD EPYC).", "r²SCAN single point with band energies, 4 runs (11 atoms, 196 k-points): from 15 s (bands at 150 k-points) to 22 s (bands at 320 k-points) on 16 vCPUs, summing to 75 s.", "BoltzTraP2, band interpolation and Boltzmann transport, 3 runs (11 atoms): from 2 s (3 bands, 30 irreducible k-points) to 2 s (3 bands, 150 irreducible k-points) on 4 vCPUs (AMD EPYC), summing to 6 s.", "Together these used 22 vCPU-minutes."]}}